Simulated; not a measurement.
{"formula": "Ca3BiTe", "space_group": "Cmce", "property": "Bader charges", "method": {"name": "r²SCAN+rVV10, with Bader's analysis of the density", "program": "our DFT code", "known_error": "In our tests on over 100 crystals, our DFT code's and VASP's mean charges of an element differed by 0.01 e in the median, and by about 0.3 e at most, in perchlorates, where our DFT code's match a calculation with all the electrons."}, "notes": ["A Bader charge is not an oxidation state: in a salt it's usually smaller, and in an alloy it also counts how the atoms share the space.", "Our own script averages the atoms' charges, and gives any maximum of the density on a bond between two like atoms of a non-metal or metalloid to those atoms.", "The values leave out spin–orbit coupling.", "The remaining notes are on the crystal's structure and ground state.", "Without spin–orbit coupling, the gap in r²SCAN+rVV10 of a compound of Pb, Bi or Po can be far wider than the real one, as it is in PbTe and Bi₂Te₃."], "values": {"mean_charges_e": {"Ca": 1.34, "Bi": -2.04, "Te": -1.59}, "mean_basin_volumes_Å3": {"Ca": 16.6, "Bi": 58.9, "Te": 48.6}, "electrons_outside_the_atoms_per_formula_unit": 0.39}, "structure": {"cell": {"a": 13.375, "b": 11.396, "c": 8.55}, "sites": [["Ca", "8f", 0, 0.0767, 0.2186], ["Ca", "16g", 0.1506, 0.1507, 0.5862], ["Bi", "8e", 0.25, 0.0992, 0.25], ["Te", "8f", 0, 0.182, 0.883]], "relaxed_in": "r²SCAN+rVV10", "starting_structure": "a calculated one from the Alexandria database"}, "ground_state": {"method": "r²SCAN+rVV10", "program": "our DFT code", "energy_above_hull_meV_per_atom": 83, "magnetic_order": "none"}, "notes_on_the_results": {"notes": ["The density has maxima away from the nuclei, whose 0.39 electrons per formula unit belong to no atom.", "The basins leave out 3% of the cell, where the density is under 0.001 electrons per bohr³ or belongs to no atom."]}, "run_times": {"this_property": ["Our DFT code, r²SCAN+rVV10 single point with Bader charges (20 atoms, 72 k-points): 20 s on 16 vCPUs (AMD EPYC)."]}}